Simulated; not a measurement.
{"formula": "MoSeS", "space_group": "P6_3mc", "property": "point defect", "of": {"defect": "Re on Mo's site"}, "method": {"name": "r²SCAN+rVV10 supercell at one k-point, searched from several starting structures in PBEsol, corrected for its size, and set against HSE06's band edges", "program": "VASP 6.6.1, with our DFT code for the band edges and the permittivity, and pydefect 0.10.1 for the correction", "known_error": "Twenty donors' levels were 0.15 eV from measured ones on average, but the seven deeper than 0.1 eV were 0.4 off and the worst 1.4; formation energies were 0.5 eV off for Schottky and Frenkel pairs, nearly all in halides, and a like calculation of neutral oxygen vacancies was 0.8 eV off."}, "notes": ["Charges from +3 to −1 were calculated, in a supercell of 54 atoms whose images lie 9.7 Å apart. There, at one mean-value k-point, away from Γ, VASP relaxed 16 defect structures with PBEsol, and then, with r²SCAN+rVV10, the best at each charge that the defect held. A relaxation stops, often at its first step in the second functional, once it is predicted to gain under 4 meV more in the first or 8 meV in the second, and that gain is counted. One that runs out of steps may have up to 50 meV left. The size correction (after Kumagai and Oba) uses a static permittivity of 6.4 to 15.8 by axis.", "Where Re has a partly filled d or f shell, its levels are less sure, since r²SCAN misplaces such a shell."], "caution": "Some of these results are doubtful; see the notes after them.", "structure": {"cell": {"a": 3.238, "c": 12.733}, "sites": [["Mo", "2b", "1/3", "2/3", 0], ["Se", "2b", "1/3", "2/3", 0.367], ["S", "2b", "1/3", "2/3", 0.6195]], "relaxed_in": "r²SCAN+rVV10", "starting_structure": "a calculated one from the Open Quantum Materials Database"}, "values": {"host_band_gap_eV": 1.36, "stable_charges": [1, 0, -1], "transition_levels": [{"charges": "+1/0", "above_valence_band_eV": 0.96, "below_conduction_band_eV": 0.4}, {"charges": "0/-1", "above_valence_band_eV": 1.35, "below_conduction_band_eV": 0.01}], "formation_energy_with_fermi_level_at_valence_band_top_eV": {"+1": 0.04, "0": 1.01, "-1": 2.36}, "formation_energy_with_fermi_level_in_mid_gap_eV": 0.73, "growth_for_these_energies": {"favours_the_defect": "most", "chemical_potentials_from_elements_at_0_K_eV": {"Re": -0.23, "Mo": -1.11}, "in_equilibrium_with": ["the phases into which the crystal would decompose, in its place", "solid MoS₂ from the Materials Project", "solid Re₂Se₃S from OQMD"]}, "unpaired_electrons": {"+1": 0, "0": 1, "-1": 0}, "capture_of_a_carrier": {"charge_before": 0, "captures": "hole", "zero_phonon_line_eV": 0.96, "relaxation_energy_eV": 0.18, "mean_phonon_energy_meV": 22, "huang_rhys_factor": 8.3, "classical_barrier_to_nonradiative_capture_eV": 0.85, "emission_peak_if_radiative_eV": 0.78, "emission_width_at_300_K_eV": 0.23}}, "ground_state": {"method": "r²SCAN+rVV10", "program": "our DFT code", "energy_above_hull_meV_per_atom": 6, "magnetic_order": "none"}, "notes_on_the_results": {"notes": ["Aligned by the mean electrostatic potential, HSE06's valence-band top lies 0.24 eV below r²SCAN+rVV10's, and its conduction-band bottom 0.19 eV above r²SCAN+rVV10's, whose gap is 0.93 eV with the supercell's settings. Unless it is said below, a deep level stays put while those edges move, so its depth changes by that edge's shift.", "At a charge of +1, it has 3 S at 2.39 Å and 3 Se at 2.51 Å, where Mo had 3 S at 2.41 Å and 3 Se at 2.52 Å. At a charge of 0, with one unpaired electron and 42% of the atoms' spin on one Re, it has 3 S at 2.36 to 2.40 Å and 3 Se at 2.49 to 2.53 Å, where Mo had 3 S at 2.41 Å and 3 Se at 2.52 Å. At a charge of −1, it has 3 S at 2.34 to 2.41 Å and 3 Se at 2.47 to 2.55 Å, where Mo had 3 S at 2.41 Å and 3 Se at 2.52 Å.", "These energies put the crystal 6 meV per atom above its competing phases of other formulas, which is within the functional's error, so it is taken as level with them, which narrows the chemical potentials' range or fixes them.", "At a charge of 0 the defect can capture a hole from the valence-band top, which frees 0.96 eV. The atoms then move, by 3.1 amu^½ Å in mass-weighted distance, and give 0.18 eV to phonons, so the emission peaks at 0.78 eV. By the forces that set off that motion, the phonons' mean energy is 22 meV, and so the Huang–Rhys factor is 8.3. That makes the band 0.15 eV wide at half its height in the cold, and 0.23 eV at 300 K. The two states' parabolas cross 0.85 eV up, which is the classical barrier to capture without light. Any error in HSE06's gap passes into these energies. Stiff modes rule the phonons' mean energy, so the Huang–Rhys factor is a lower bound. In our tests in GaN, this method's emission peaks were 0.15 to 0.9 eV too low.", "The level (0/−1) lies inside r²SCAN's own conduction band, and would leave the gap if it moved with that edge to HSE06's. The level (0/−1) lies so near the conduction-band bottom that the charge −1 may not be stable. Only the nearest neighbours are listed, so longer bonds may be left out.", "The remaining notes are on the crystal's structure and ground state.", "At its size, the gap in r²SCAN+rVV10 is typically 20 to 40% too narrow, by our tests, and can be under half the real one."]}, "run_times": {"this_property": ["Our DFT code, r²SCAN single point, 2 runs (6 atoms): 5 s (98 k-points) and 7 s (432 k-points) on 4 vCPUs (AMD EPYC).", "Our DFT code, r²SCAN single point with band energies, 4 runs (6 atoms): from 6 s (243 k-points, bands at 4 k-points) to 13 s (300 k-points, bands at 124 k-points) on 4 vCPUs (AMD EPYC), summing to 35 s.", "Our DFT code, HSE06 single point with band energies (6 atoms, 243 k-points, bands at 1 k-point): 30 s on 16 vCPUs (AMD EPYC).", "Our DFT code, HSE06 single point (6 atoms, 243 k-points): 23 s on 16 vCPUs (AMD EPYC).", "Our DFT code, r²SCAN DFPT Γ-point phonons, permittivity and Born charges with their ground state (6 atoms, 243 k-points, further k-points of its own for the field's response): 23 s on 16 vCPUs (AMD EPYC).", "pydefect, finite-size charge corrections, 22 runs: 2 to 6 s each on 4 vCPUs, summing to 55 s.", "Its runs, timed or not, include those on the perfect crystal, and any on an element, but not those behind its hull of competing phases."]}}